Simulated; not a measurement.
{"formula": "CuFeF6", "space_group": "R-3", "property": "infrared spectrum", "method": {"name": "r²SCAN+U (U = 2.5 eV on Fe), from the harmonic vibrations at Γ and the Born charges, with those charges from Berry phases, and with the electronic permittivity in HSE06", "program": "dft", "known_error": "In our tests of r²SCAN on 200 measured infrared and Raman lines of 41 crystals, half of the frequencies were within 1.6% and nine in ten within 7%, soft ones worst, but no intensity was compared with a measurement; none of those tests was on a magnet."}, "notes": ["In our tests HSE06's electronic permittivity was 5% below the measured one in MnO, and 7 to 25% below PBEsol+U's in four oxides.", "By symmetry, the optical modes are 3Ag + 3Eg, seen in Raman spectra alone; and 4Au + 4Eu, seen in infrared spectra alone.", "Only a few kinds of bond are examined in naming a mode's motion, so it may also stretch others.", "The lines are at their harmonic, transverse frequencies. Stability away from Γ wasn't calculated. Intensities are areas, averaged over directions and for a mole of the formula as it's written. A relative one has the largest as 100, and is null where symmetry forbids the line. Brackets give the direction of the field that is absorbed. Only the main shares of the kinetic energy are given.", "The remaining notes are on the crystal's structure and ground state.", "r²SCAN+U can choose the wrong magnetic order, or give one to a crystal that really has none."], "caution": "The crystal's structure or ground state is in some doubt; see the notes after the results.", "structure": {"cell": {"a": 4.998, "c": 13.205}, "sites": [["Cu", "3a", 0, 0, 0], ["Fe", "3b", 0, 0, 0.5], ["F", "18f", 0.0036, 0.3873, 0.7494]], "relaxed_in": "r²SCAN+U (U = 2.5 eV on Fe)", "starting_structure": "a calculated one from the Alexandria database"}, "values": {"infrared_active_lines": 8, "strongest_line_cm-1": 525, "its_intensity_km_per_mol": 1563, "total_intensity_km_per_mol": 3483, "highest_polar_longitudinal_frequency_cm-1": 655, "lines": [{"frequency_cm-1": 129, "symmetry": "Eg", "relative_intensity": null, "raman_active": true, "kinetic_energy": "F 100%"}, {"frequency_cm-1": 189, "symmetry": "Eu (⊥ c)", "relative_intensity": 2, "raman_active": false, "kinetic_energy": "F 96%"}, {"frequency_cm-1": 211, "symmetry": "Ag", "relative_intensity": null, "raman_active": true, "kinetic_energy": "F 100%"}, {"frequency_cm-1": 213, "symmetry": "Au (∥ c)", "relative_intensity": 4, "raman_active": false, "kinetic_energy": "F 77%, Fe 20%"}, {"frequency_cm-1": 236, "symmetry": "Eu (⊥ c)", "relative_intensity": 24, "raman_active": false, "kinetic_energy": "F 45%, Fe 33%, Cu 22%"}, {"frequency_cm-1": 241, "symmetry": "Au (∥ c)", "relative_intensity": 13, "raman_active": false, "kinetic_energy": "F 71%, Cu 18%"}, {"frequency_cm-1": 280, "symmetry": "Ag", "relative_intensity": null, "raman_active": true, "kinetic_energy": "F 100%"}, {"frequency_cm-1": 305, "symmetry": "Eg", "relative_intensity": null, "raman_active": true, "kinetic_energy": "F 100%"}, {"frequency_cm-1": 375, "symmetry": "Eu (⊥ c)", "relative_intensity": 16, "raman_active": false, "kinetic_energy": "Cu 40%, Fe 34%, F 26%"}, {"frequency_cm-1": 380, "symmetry": "Au (∥ c)", "relative_intensity": 1, "raman_active": false, "kinetic_energy": "Cu 40%, Fe 39%, F 20%"}, {"frequency_cm-1": 452, "symmetry": "Eg", "relative_intensity": null, "raman_active": true, "kinetic_energy": "F 100%", "motion": "stretches Cu–F and Fe–F"}, {"frequency_cm-1": 516, "symmetry": "Au (∥ c)", "relative_intensity": 63, "raman_active": false, "kinetic_energy": "F 83%", "motion": "stretches Cu–F and Fe–F"}, {"frequency_cm-1": 525, "symmetry": "Eu (⊥ c)", "relative_intensity": 100, "raman_active": false, "kinetic_energy": "F 85%", "motion": "stretches Cu–F and Fe–F"}, {"frequency_cm-1": 581, "symmetry": "Ag", "relative_intensity": null, "raman_active": true, "kinetic_energy": "F 100%", "motion": "stretches Cu–F and Fe–F"}]}, "ground_state": {"method": "r²SCAN+U", "program": "dft", "energy_above_hull_meV_per_atom": 0, "magnetic_order": "ferrimagnetic"}, "notes_on_the_results": {"notes": ["The Born charges, as means over directions and each element's atoms, are 2.95 for Cu, 4.29 for Fe and −1.21 for F. A line's dipole needn't follow from the mean Born charges, since their principal values run from −2.47 to −0.53 for F.", "The remaining notes are on the crystal's structure and ground state.", "The crystal has moments on Cu, which has no U, and in our tests on such compounds the gap in r²SCAN+U was typically a third of HSE06's."]}, "run_times": {"this_property": ["r²SCAN+U finite-difference Γ-point phonons with their ground state (8 atoms, 196 k-points, spin-polarised): 49 s on 16 vCPUs (AMD EPYC).", "r²SCAN+U single point with Berry-phase polarisation (8 atoms, 6×6×6 k-mesh, spin-polarised): 9 s on 4 vCPUs (AMD EPYC).", "r²SCAN+U single point with Berry-phase polarisation, 8 runs (8 atoms, 6×6×6 k-mesh, spin-polarised): 9 to 13 s each on 16 vCPUs (AMD EPYC), summing to 87 s.", "HSE06 single point (8 atoms, 4×4×4 k-mesh, spin-polarised): 16 s on 16 vCPUs (AMD EPYC).", "HSE06 DFPT permittivity and Born charges with their ground state (8 atoms, 4×4×4 k-mesh, further k-points of its own for the field's response, spin-polarised): 2.4 min on 16 vCPUs (AMD EPYC).", "Together these used 79 vCPU-minutes."]}}